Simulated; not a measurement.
{"material": "amorphous Ge₁₇Te₄₅Se₃₈", "family": "selector and phase-change alloys", "design": {"base": "Te", "second": "Ge", "second_percent": 17, "third": "Se", "third_percent": 38, "fourth": null, "fourth_percent": 0}, "nominal_atomic_percent": {"Ge": 17.0, "Se": 38.0, "Te": 45.0}, "method": "One cell of this glass, which learned potentials quenched from the melt and DFT then relaxed. One cell's values scatter about the glass's. The melts were cooled under a load, which was chosen to bring six trial glasses near their measured densities. So fast a quench leaves more disorder than a real glass has, and the composition may really crystallise or unmix. The cells were relaxed in r²SCAN+rVV10 at one k-point, without spin, first by VASP and then more tightly by our DFT code, which moved this cell's atoms by up to 0.06 Å. The density, the neighbours, the spectrum and HSE06's levels are our DFT code's, of the cells as it left them. The moduli, the formation energy and any dielectric constant are VASP's, of the cells as VASP had left them. A cell counts as relaxed if no force is over 0.15 eV/Å. A learned potential proposes how the ions follow a strain or a field, and directions in which it slides are pinned. That can leave one cell's modulus a fifth too high. The moduli are Voigt's averages, an upper bound. Neighbours are counted within 0.4 Å of the sum of their covalent radii but not across four-membered rings, and their means are over the atoms. The mean bond length averages each kind of bond's median. The formation energy is from the elements' crystals and molecules, whose runs had their own cutoff and k-meshes, with no correction. The electrons' responses are plain r²SCAN's. The spectrum is our DFT code's, of independent electrons on a 2×2×2 mesh, with the empty bands raised by HSE06's shift. Tauc's line is fitted where α is 100,000 to 400,000 per cm. The index is at 1550 nm, from that spectrum alone. The index leaves out the defects' absorption, below the Tauc gap or under 0.25 eV in r²SCAN. From that cut up to the foot of the range of Tauc's fit, or to 0.2 eV above the cut if that is higher, ε₂ is capped by a curve of Tauc's form, (1 − cut/E)², which is scaled to meet the spectrum there, so that ε₂ falls to zero with no step. That shape is a choice. The cut, and the share of ε₂ that the cap keeps, are the whole glass's. A nearly gapless cell's index can be a fifth from the others'. The gap between a cell's HSE06 levels is left out where its gap at Γ in r²SCAN+rVV10 is under 0.25 eV, as such a cell may have a lower state with spin.", "check_against_measurements": {"summary": "Against measurements on chalcogenide films and glasses, this method's mean error, and its root-mean-square error in a change, were: density 3% low and 4% (32 cases, and 1 with no value); Young's modulus 14% low and 20% (32 cases); index 7% high and 11% (18 cases); dielectric constant κ 4% high and 24% (8 cases, and 2 with no value); Tauc gap 22% low and 29% (27 cases). Over amorphous materials of all sorts, they were 1% high and 2% for 50 bond lengths, and 1% high and 13% for 53 coordination numbers. Between like materials the Tauc gap did no better than predicting no change. There were too few cases to judge dielectric constant κ. No formation energy or thermal conductivity was compared. The check didn't have the cap on the spectrum, or our DFT code's relaxation, spectra and levels, so the errors with those are untested.", "properties": {"density": {"bar": "met", "least_change_taken_as_resolved": "10%"}, "Young's modulus": {"bar": "missed, with an error in a change of 20%, against a bar of 13% and 44% for predicting no change", "least_change_taken_as_resolved": "22%"}, "refractive index": {"bar": "missed, with an error in a change of 11%, against a bar of 3.5% and 22% for predicting no change", "least_change_taken_as_resolved": "13%"}, "mean bond length": {"bar": "missed, with an error in a change of 2.7% among films, against a bar of 2% and 22% for predicting no change", "least_change_taken_as_resolved": "4%"}, "mean coordination number": {"bar": "missed, with an error in a change of 13% (15% among films), against a bar of 10% and 69% for predicting no change", "least_change_taken_as_resolved": "17%"}}, "failed": {"Tauc gap, between like materials": "an error in a change of 29%, against a bar of 9% and 24% for predicting no change"}}, "atoms_in_the_cell": {"Ge": 17, "Se": 38, "Te": 45}, "density_g_per_cm3": 5.073, "youngs_modulus_gpa": null, "mean_coordination": 2.44, "mean_bond_length_angstrom": 2.57, "formation_energy_ev_per_atom": -0.024, "refractive_index": 3.627, "tauc_gap_ev": 0.564, "bulk_modulus_gpa": null, "shear_modulus_gpa": null, "hse06_gap_between_levels_at_gamma_ev": null, "failures": ["It gave no response to a field. As VASP had left it, its gap in r²SCAN is under 0.25 eV, which is too narrow for a finite field."], "structure_from_the_learned_potential": {"cubic_cell_side_angstrom": 14.899, "positions_angstrom": {"Ge": [[7.296, 2.293, 4.978], [13.42, 5.158, 13.491], [1.823, 1.067, 10.615], [4.129, 12.098, 14.876], [4.854, 5.593, 0.268], [6.01, 0.089, 14.863], [3.562, 2.779, 13.173], [3.918, 9.111, 0.824], [0.118, 7.736, 11.294], [11.94, 13.65, 5.977], [10.203, 4.164, 12.722], [3.975, 3.57, 9.569], [11.042, 13.282, 8.841], [6.514, 12.384, 12.281], [5.346, 6.616, 8.458], [7.268, 2.805, 13.823], [2.488, 7.958, 8.465]], "Se": [[0.616, 6.03, 12.881], [12.676, 0.719, 4.944], [12.195, 11.858, 4.455], [2.155, 3.939, 8.085], [5.776, 10.593, 0.806], [4.057, 14.239, 1.085], [7.213, 1.824, 1.079], [5.992, 4.332, 8.702], [11.899, 7.073, 13.617], [11.704, 2.069, 8.511], [7.431, 7.698, 8.329], [4.08, 1.234, 9.821], [9.412, 1.492, 4.219], [0.372, 6.935, 9.048], [13.968, 4.113, 0.627], [4.149, 12.546, 12.551], [11.791, 12.946, 0.412], [14.665, 13.211, 2.369], [7.393, 4.682, 5.195], [3.955, 7.467, 13.986], [13.189, 12.969, 7.861], [3.448, 7.97, 2.849], [7.607, 13.347, 14.209], [9.763, 13.861, 6.922], [7.182, 13.877, 10.549], [5.543, 1.371, 12.771], [2.208, 10.745, 0.438], [5.294, 2.094, 3.654], [3.745, 6.88, 6.708], [1.727, 1.328, 13.003], [3.452, 3.658, 0.458], [1.214, 9.691, 11.759], [6.685, 5.104, 13.672], [3.57, 4.597, 11.682], [8.976, 2.13, 12.344], [12.413, 3.671, 11.949], [4.846, 12.764, 4.828], [4.021, 7.516, 10.255]], "Te": [[2.696, 13.885, 7.595], [5.379, 6.316, 2.746], [2.181, 12.569, 3.363], [11.49, 0.381, 10.471], [0.318, 9.788, 5.969], [13.731, 9.892, 2.014], [9.069, 5.963, 11.085], [9.692, 4.733, 6.301], [7.122, 9.884, 11.888], [6.573, 12.549, 8.391], [9.345, 9.818, 13.821], [1.611, 4.522, 3.673], [12.349, 8.244, 11.408], [13.452, 0.317, 13.862], [5.137, 10.524, 9.449], [4.026, 1.456, 5.826], [6.849, 13.686, 3.606], [0.382, 3.081, 9.682], [13.56, 11.113, 12.12], [7.942, 7.944, 5.745], [6.643, 1.033, 7.124], [2.264, 10.497, 7.878], [0.867, 13.721, 5.561], [10.87, 12.33, 12.376], [0.104, 5.765, 5.525], [12.603, 6.448, 4.174], [10.911, 3.746, 3.999], [10.043, 4.459, 0.452], [1.353, 1.791, 4.374], [1.172, 13.539, 10.08], [11.122, 6.469, 9.421], [13.792, 1.795, 7.045], [9.568, 8.16, 3.017], [14.863, 0.712, 1.486], [8.302, 11.245, 3.723], [0.344, 13.199, 13.071], [11.843, 2.314, 1.017], [6.282, 10.23, 5.343], [13.036, 8.933, 7.421], [13.716, 7.166, 1.751], [11.049, 10.612, 1.372], [8.279, 7.762, 0.606], [10.104, 11.161, 9.94], [10.964, 10.11, 5.814], [10.341, 14.608, 1.862]]}}, "structure_relaxed_by_dft": {"cubic_cell_side_angstrom": 14.837, "positions_angstrom": {"Ge": [[7.322, 2.296, 5.105], [13.372, 5.16, 13.48], [1.801, 1.036, 10.51], [4.092, 11.98, 14.81], [4.845, 5.486, 0.266], [5.945, 0.033, 14.811], [3.544, 2.735, 13.103], [3.908, 8.998, 0.846], [0.153, 7.766, 11.237], [11.901, 13.77, 5.937], [10.194, 4.079, 12.669], [3.989, 3.58, 9.528], [11.056, 13.388, 8.815], [6.442, 12.295, 12.178], [5.327, 6.617, 8.451], [7.248, 2.74, 13.758], [2.452, 7.935, 8.403]], "Se": [[0.6, 6.129, 12.921], [12.794, 0.788, 4.834], [11.848, 11.988, 4.406], [2.158, 3.96, 8.051], [5.761, 10.487, 0.806], [3.991, 14.11, 1.103], [7.209, 1.749, 1.079], [6.037, 4.36, 8.723], [11.766, 7.0, 13.578], [11.645, 2.205, 8.423], [7.412, 7.734, 8.264], [4.049, 1.227, 9.719], [9.335, 1.457, 4.185], [0.339, 6.901, 9.007], [13.88, 4.105, 0.683], [4.072, 12.404, 12.481], [11.85, 12.704, 0.53], [14.535, 12.937, 2.142], [7.346, 4.686, 5.166], [3.965, 7.366, 13.935], [13.169, 13.008, 7.768], [3.446, 7.812, 2.847], [7.533, 13.227, 14.13], [9.778, 14.121, 6.952], [7.009, 13.833, 10.432], [5.531, 1.313, 12.712], [2.177, 10.614, 0.45], [5.33, 1.892, 3.792], [3.728, 6.793, 6.687], [1.706, 1.292, 12.91], [3.433, 3.569, 0.472], [1.303, 9.7, 11.593], [6.616, 5.011, 13.542], [3.527, 4.575, 11.636], [8.958, 2.054, 12.282], [12.424, 3.608, 11.955], [4.829, 12.878, 4.841], [3.964, 7.533, 10.23]], "Te": [[2.674, 13.725, 7.47], [5.457, 6.263, 2.7], [2.043, 12.417, 3.261], [11.603, 0.539, 10.412], [0.156, 9.83, 5.84], [13.474, 9.741, 2.65], [9.1, 5.814, 10.969], [9.676, 4.802, 6.191], [7.137, 9.836, 11.752], [6.521, 12.499, 8.242], [9.305, 9.795, 13.747], [1.579, 4.553, 3.744], [12.284, 8.213, 11.424], [13.418, 0.301, 13.799], [5.011, 10.537, 9.386], [4.044, 1.683, 6.011], [6.844, 13.71, 3.648], [0.426, 3.155, 9.708], [13.493, 11.15, 12.06], [7.859, 8.007, 5.719], [6.768, 1.164, 7.331], [2.397, 10.451, 7.656], [0.798, 13.602, 5.491], [10.892, 12.393, 12.353], [0.038, 5.843, 5.53], [12.489, 6.366, 4.078], [10.865, 3.658, 3.98], [10.016, 4.46, 0.451], [1.475, 1.86, 4.518], [1.23, 13.401, 9.971], [11.255, 6.358, 9.477], [13.772, 1.94, 7.001], [9.57, 7.837, 2.838], [14.789, 0.56, 1.406], [8.203, 11.225, 3.782], [0.401, 13.144, 12.946], [11.8, 2.243, 0.959], [6.155, 10.292, 5.347], [12.835, 9.041, 7.291], [13.788, 7.156, 1.791], [10.922, 10.332, 1.5], [8.331, 7.537, 0.407], [10.073, 11.284, 9.891], [10.66, 10.224, 5.8], [10.351, 14.374, 1.767]]}}, "structure_as_vasp_had_left_it": {"cubic_cell_side_angstrom": 14.842, "positions_angstrom": {"Ge": [[7.322, 2.31, 5.095], [13.376, 5.161, 13.483], [1.807, 1.024, 10.513], [4.091, 11.996, 14.819], [4.843, 5.499, 0.26], [5.947, 0.047, 14.829], [3.542, 2.731, 13.108], [3.895, 9.009, 0.849], [0.151, 7.766, 11.237], [11.907, 13.764, 5.944], [10.205, 4.076, 12.657], [3.995, 3.575, 9.533], [11.055, 13.372, 8.825], [6.457, 12.304, 12.198], [5.344, 6.616, 8.471], [7.256, 2.758, 13.76], [2.462, 7.925, 8.407]], "Se": [[0.601, 6.147, 12.941], [12.787, 0.787, 4.842], [11.882, 11.978, 4.414], [2.167, 3.95, 8.046], [5.753, 10.497, 0.828], [3.984, 14.129, 1.106], [7.211, 1.773, 1.084], [6.054, 4.358, 8.75], [11.76, 7.0, 13.562], [11.641, 2.193, 8.443], [7.423, 7.747, 8.292], [4.061, 1.219, 9.726], [9.341, 1.463, 4.19], [0.351, 6.882, 9.014], [13.874, 4.11, 0.688], [4.083, 12.417, 12.487], [11.836, 12.722, 0.506], [14.53, 12.96, 2.156], [7.348, 4.701, 5.164], [3.965, 7.383, 13.934], [13.176, 13.011, 7.783], [3.416, 7.808, 2.839], [7.539, 13.24, 14.156], [9.777, 14.111, 6.959], [7.034, 13.835, 10.447], [5.538, 1.317, 12.72], [2.167, 10.631, 0.44], [5.326, 1.92, 3.778], [3.749, 6.779, 6.698], [1.705, 1.279, 12.915], [3.428, 3.58, 0.471], [1.285, 9.718, 11.584], [6.611, 5.029, 13.531], [3.511, 4.572, 11.639], [8.962, 2.05, 12.282], [12.443, 3.601, 11.953], [4.822, 12.895, 4.809], [3.97, 7.538, 10.243]], "Te": [[2.687, 13.715, 7.479], [5.445, 6.277, 2.701], [2.03, 12.411, 3.25], [11.596, 0.518, 10.431], [0.155, 9.827, 5.85], [13.491, 9.747, 2.615], [9.114, 5.793, 10.934], [9.684, 4.818, 6.186], [7.137, 9.837, 11.775], [6.573, 12.478, 8.26], [9.312, 9.784, 13.76], [1.586, 4.553, 3.734], [12.286, 8.21, 11.406], [13.412, 0.311, 13.815], [5.017, 10.548, 9.397], [4.049, 1.656, 6.001], [6.844, 13.726, 3.627], [0.431, 3.147, 9.704], [13.488, 11.151, 12.046], [7.862, 8.031, 5.745], [6.762, 1.153, 7.311], [2.404, 10.442, 7.65], [0.806, 13.622, 5.49], [10.866, 12.376, 12.362], [0.044, 5.851, 5.516], [12.484, 6.379, 4.074], [10.876, 3.667, 3.971], [10.015, 4.47, 0.436], [1.456, 1.849, 4.515], [1.235, 13.391, 9.977], [11.279, 6.335, 9.451], [13.769, 1.939, 7.014], [9.57, 7.867, 2.87], [14.808, 0.576, 1.416], [8.213, 11.238, 3.787], [0.391, 13.146, 12.956], [11.79, 2.227, 0.965], [6.149, 10.321, 5.359], [12.84, 9.026, 7.303], [13.769, 7.149, 1.765], [10.924, 10.357, 1.501], [8.342, 7.519, 0.436], [10.065, 11.256, 9.882], [10.666, 10.213, 5.791], [10.345, 14.391, 1.773]]}}, "notes_on_the_results": {"why_null": "Values of hse06_gap_between_levels_at_gamma_ev that aren't known to be sound are left out. Values of youngs_modulus_gpa, bulk_modulus_gpa and shear_modulus_gpa that aren't known to be sound are left out."}, "run_times": ["melt and quench on a learned NEP in LAMMPS, and an anneal on PET-MAD-S 1.6, 6 runs (100 atoms): 972 to 1,249 s each on 4 vCPUs (AMD EPYC).", "r²SCAN+rVV10 relaxation in our DFT code, 6 runs (100 atoms): 127 to 394 s each on 8 vCPUs (AMD EPYC, Intel Xeon).", "r²SCAN optical spectrum and HSE06 levels in our DFT code, 6 runs (100 atoms): 123 to 277 s each on 16 vCPUs (AMD EPYC, Intel Xeon)."]}